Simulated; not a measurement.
{"formula": "AgPb5Cl12", "space_group": "C2/m", "property": "effective masses", "method": {"name": "r²SCAN+rVV10 without spin–orbit coupling or phonons, as the bare bands' conductivity masses, averaged over each edge's carriers at 300 K", "program": "The DFT code and BoltzTraP2 26.3.1"}, "notes": ["The layers lie in the ab plane.", "A carrier's mass is the harmonic mean over directions.", "The distance to the next band is the least at one k-point, among the states within 0.1 eV of the edge.", "The masses are averaged over magnetic domains.", "The moments are held in their order, which a real crystal may have lost at 300 K. Another order, even of nearly the same energy, can halve or double a heavy mass.", "Values are capped at 50 mₑ. A heavier mass is only rough, and the interpolation's noise can make it far too light.", "The remaining notes are on the crystal's structure and ground state.", "Without a U, the gap in r²SCAN+rVV10 of a compound with moments on an open d shell can be several times too narrow.", "r²SCAN+rVV10 can choose the wrong magnetic order, or give one to a crystal that really has none."], "caution": "Some of these results are doubtful; see the notes after them.", "values": {"electron_mass_mₑ": "over 50", "electron_masses_by_direction_mₑ": {"along b": "over 50", "at 2° from the normal to the bc plane": "over 50", "at 2° from c": "over 50"}, "electron_mass_within_layers_mₑ": "over 50", "electron_density_of_states_mass_mₑ": 9.9, "effective_density_of_conduction_states_at_300_K_per_cm3": 7.9e+20, "distance_to_the_next_conduction_band_of_its_spin_eV": 2.33, "hole_mass_mₑ": 38, "hole_masses_by_direction_mₑ": {"at 3° from a": 20, "along b": "over 50", "at 3° from the normal to the ab plane": "over 50"}, "hole_mass_within_layers_mₑ": 30, "hole_density_of_states_mass_mₑ": 12, "effective_density_of_valence_states_at_300_K_per_cm3": 1e+21, "distance_to_the_next_valence_band_of_its_spin_eV": 0.21}, "structure": {"cell": {"a": 7.568, "b": 12.819, "c": 11.305, "beta": 105.47}, "sites": [["Ag", "2a", 0, 0, 0], ["Pb", "2d", 0, 0.5, 0.5], ["Pb", "4g", 0, 0.3402, 0], ["Pb", "4h", 0, 0.1661, 0.5], ["Cl", "4i", 0.1182, 0, 0.3677], ["Cl", "4i", 0.2987, 0, 0.8613], ["Cl", "8j", 0.1136, 0.3308, 0.3617], ["Cl", "8j", 0.201, 0.1395, 0.1171]], "relaxed_in": "r²SCAN+rVV10", "starting_structure": "a calculated one from the Alexandria database"}, "ground_state": {"method": "r²SCAN+rVV10", "program": "dft", "energy_above_hull_meV_per_atom": 90, "magnetic_order": "antiferromagnetic", "kind_of_order_is_decided_in_this_method": false}, "notes_on_the_results": {"notes": ["Electrons: 61 mₑ along b, 100 at 2° from the normal to the bc plane and 180 at 2° from c, with a harmonic mean of 95. Within the layers the mass runs from 61 mₑ along b to 110 along a, with a harmonic mean of 78. Their density-of-states mass, with all bands and valleys, is 9.95 mₑ. At the edge's own wavevector, the next band of its spin lies 3.24 eV higher. Among the states within 0.1 eV of the edge, that vertical distance falls to about 2.33 eV.", "Holes: 19.9 mₑ at 3° from a, 58 along b and 83 at 3° from the normal to the ab plane, with a harmonic mean of 37.7. Within the layers the mass runs from 20.0 mₑ along a to 58 along b, with a harmonic mean of 29.7, or 28.5 with the heavier counted as 50. Their density-of-states mass, with all bands and valleys, is 11.7 mₑ. At the edge's own wavevector, the next band of its spin lies 0.32 eV lower. Among the states within 0.1 eV of the edge, that vertical distance falls to about 0.21 eV.", "The gap of these bands, 0.66 eV, is well under HSE06's, 1.50, so their edges may be other states than the real ones, or have other shapes.", "The magnetic cell is twice as large as the crystal's primitive cell. That folds the bands, so the next band can be the same one, brought from another wavevector.", "The remaining notes are on the crystal's structure and ground state.", "The crystal's relaxation moved far from the starting structure.", "The magnetic order is undecided, since the lowest states are too close to rank with confidence. The spins lie 7.4 Å or more apart and hardly couple, so they would be paramagnetic at all but the lowest temperatures.", "The gap depends on the order: in r²SCAN+rVV10 and on the same k-points, another state, with a net moment of 1.0 μB per formula unit, has a gap that is 0.08 eV narrower.", "The ground state's band edges weren't searched for again with spin–orbit coupling, so its gap with that may be too wide."], "on_the_method": {"known_error": "We have no test on magnets or on bands as narrow as its electrons' and holes', whose masses depend strongly on the functional, and whose real carriers often hop as small polarons."}}, "run_times": {"this_property": ["r²SCAN+rVV10 single point with band energies, 7 runs (36 atoms, 48 k-points, spin-polarised): from 20 s (bands at 1 k-point) to 7.9 min (bands at 160 k-points) on 16 vCPUs, summing to 17 min.", "BoltzTraP2, band interpolation and Boltzmann transport (36 atoms, 18 bands, 112 irreducible k-points): 5 s on 4 vCPUs (AMD EPYC).", "Together these used 4.5 vCPU-hours."]}}